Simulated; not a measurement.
{"formula": "PdRhIrO6", "space_group": "P-31c", "property": "orbital make-up of the electronic states", "method": {"name": "r²SCAN, with Löwdin's projections of the states", "program": "our DFT code", "known_error": "In our tests on 61 crystals, our DFT code and VASP agreed within 0.05 eV on a centre and 1 point on a share nine times in ten, but another choice of orbitals often changes a share by 10 to 60% of itself, and typically moves a centre by 0.1 eV, or by 0.3 for an early metal's d and 0.7 for a metal's p."}, "notes": ["Our DFT code projects the states on free atoms' orbitals, made orthogonal by Löwdin's method, and our own script averages over energy, so counts and shares are approximate.", "A shell's centre is the mean energy of the middle 80% of its filled states, over all its element's atoms, and its marks are the means around their 10% and 90% points. Its count includes its share of the bonds, so a formally empty shell has one too.", "What a shell has below the lowest energy that is counted, as in the 2s bands of N, O and F, is left out, so its count can be short.", "Energies are from the Fermi level, and states are counted down to −12 eV. A shell may have gaps between its marks, so its centre is a mean and needn't be a level. Weight in a distant band can pull a mark far out, and the centre too.", "Densities of states are of both spins, and are converged to about 5%, except beside narrow peaks and in dips. Those at the Fermi level are averaged over about 0.1 eV, so beside a steep edge they take in its tail.", "The rest of the states lies in shells that aren't named, such as most elements' outer s, or in no orbital, as between the atoms. Most metals' empty p shells aren't projected on, so their neighbours' counts and shares take in part of that weight.", "These states are calculated without spin–orbit coupling, which would split Ir 5d.", "The remaining notes are on the crystal's structure and ground state.", "Without a U, r²SCAN can turn an insulating oxide or halide with moments into a metal.", "The magnetic orders were compared without spin–orbit coupling, which is strong on Rh and Ir, and can change which is lowest.", "r²SCAN can give a metal moments that are too large, or that the real one lacks, and can choose the wrong order."], "structure": {"cell": {"a": 5.067, "c": 8.633}, "sites": [["Pd", "2b", 0, 0, 0], ["Rh", "2c", "1/3", "2/3", 0.25], ["Ir", "2d", "2/3", "1/3", 0.25], ["O", "12i", 0.0036, 0.3563, 0.6248]], "relaxed_in": "r²SCAN", "starting_structure": "a calculated one from the Alexandria database"}, "values": {"filled_shells": {"Pd 4d": {"electrons_per_atom": 8.1, "centre_eV": -3.67, "lower_mark_eV": -7.0, "upper_mark_eV": -1.4}, "Rh 4d": {"electrons_per_atom": 7.0, "centre_eV": -3.54, "lower_mark_eV": -7.3, "upper_mark_eV": -0.6}, "Ir 5d": {"electrons_per_atom": 6.4, "centre_eV": -4.49, "lower_mark_eV": -7.7, "upper_mark_eV": -0.6}, "O 2p": {"electrons_per_atom": 4.8, "centre_eV": -4.58, "lower_mark_eV": -7.5, "upper_mark_eV": -1.1}}, "states_at_the_fermi_level_per_eV_per_atom": 0.24, "mean_states_per_eV_per_atom_in_ranges_from_the_fermi_level": {"−1.5 to 0 eV": 0.62, "−0.3 to 0 eV": 0.51, "0 to 0.3 eV": 0.45, "0 to 1.5 eV": 0.44}, "shares_at_the_fermi_level_percent": {"O 2p": 42, "Rh 4d": 20, "Ir 5d": 16, "Pd 4d": 16, "the rest": 5}, "states_at_the_fermi_level_per_eV_per_atom_of_its_element": {"Pd 4d": 0.34, "Rh 4d": 0.42, "Ir 5d": 0.35, "O 2p": 0.15}}, "ground_state": {"method": "r²SCAN", "program": "our DFT code", "energy_above_hull_meV_per_atom": 110, "magnetic_order": "ferromagnetic"}, "notes_on_the_results": {"notes": ["Within 1.5 eV of the Fermi level the density of states, per eV and atom and averaged over about 0.1 eV, is highest (0.95) at −0.30 eV. It stays above half of that from −2.43 to −0.18 eV, which reaches beyond those 1.5 eV. Within 1.5 eV of the Fermi level it is lowest (0.098) at the upper end of that range.", "The remaining notes are on the crystal's structure and ground state.", "The Pd, Rh and Ir ions lie on a symmetry axis and, by a rough count from the net moment, may have their d level partly filled, and no run started from a Jahn–Teller distortion that alternates from ion to ion. So r²SCAN could have missed a gap that needs such a distortion, or an order of the orbitals or charges.", "Spin–orbit coupling takes the ground state's density of states at the Fermi level from 0.24 to 0.37 per eV per atom."]}, "run_times": {"this_property": ["Our DFT code, r²SCAN single point with density of states (18 atoms, 256 k-points, 1,800-point k-mesh for the density of states, spin-polarised): 2.1 min on 16 vCPUs (Intel Xeon)."]}}